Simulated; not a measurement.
{"series": "Ions by the loss of OMe from Si(nPr)(OMe)ₙ, in the gas", "what_changes": "the number of OMe ligands, n", "about": "These values are gathered from the members' own records, and the series may have further members that aren't given here. A pair of members is compared in the methods that have both. The methods disagree on it if two put it in opposite orders, each by more than any stated margin, and it's otherwise too close to tell if one is within that margin. Signs are counted likewise. A percentage is null where the mean size is within the margin. Agreement between methods doesn't show that they're right.", "quantities": [{"quantity": "the threshold at 0 K of dissociative attachment, with the electron on what is lost, in eV", "methods_and_checks": ["A threshold is the least energy that an electron has to bring for the parts at rest, with no barrier or resonance calculated, and a negative one means that the step gives out energy. Single points in PySCF, in a triple-zeta basis with diffuse functions (quadruple zeta for CCSD(T)), on ωB97X-D3(BJ) structures, with a shared spin–orbit shift and, unless the value is vertical, zero-point energy. A member may never have been made. Each ion has the lowest form that any start reached. Other isomers weren't searched for, and may lie lower. Thresholds of attachment aren't checked against measurements."], "members": [{"member": "e⁻ + Si(nPr)(OMe) → Si(nPr) + OCH3⁻", "ωB97M-V": 3.24, "PBE0-D3(BJ)": 3.05, "r²SCAN-D4": 3.04, "B2GP-PLYP-D3(BJ)": 3.17, "CCSD(T)": 3.19}, {"member": "e⁻ + Si(nPr)(OMe)2 → Si(nPr)(OMe) + OCH3⁻", "ωB97M-V": 1.72, "PBE0-D3(BJ)": 1.95, "r²SCAN-D4": 2.05, "B2GP-PLYP-D3(BJ)": 1.91, "CCSD(T)": 1.84}, {"member": "e⁻ + Si(nPr)(OMe)3 → Si(nPr)(OMe)2 + OCH3⁻", "ωB97M-V": 3.8, "PBE0-D3(BJ)": 3.56, "r²SCAN-D4": 3.49, "B2GP-PLYP-D3(BJ)": 3.73, "CCSD(T)": 3.79}], "agreement": {"margin": 0.05, "all methods": {"on_each_member's_sign": {"agree": 3, "disagree": 0}, "on_each_pair's_order": {"agree": 3, "disagree": 0}}, "PBE0-D3(BJ) against ωB97M-V": {"on_each_member's_sign": {"agree": 3, "disagree": 0}, "on_each_pair's_order": {"agree": 3, "disagree": 0}, "mean_difference": -0.0667, "mean_absolute_difference_as_percent_of_the_mean_size": 7.5, "mean_absolute_difference_in_changes_between_members_as_percent_of_their_mean_size": 22.6}, "r²SCAN-D4 against ωB97M-V": {"on_each_member's_sign": {"agree": 3, "disagree": 0}, "on_each_pair's_order": {"agree": 3, "disagree": 0}, "mean_difference": -0.06, "mean_absolute_difference_as_percent_of_the_mean_size": 9.6, "mean_absolute_difference_in_changes_between_members_as_percent_of_their_mean_size": 30.8}, "B2GP-PLYP-D3(BJ) against ωB97M-V": {"on_each_member's_sign": {"agree": 3, "disagree": 0}, "on_each_pair's_order": {"agree": 3, "disagree": 0}, "mean_difference": 0.0167, "mean_absolute_difference_as_percent_of_the_mean_size": 3.8, "mean_absolute_difference_in_changes_between_members_as_percent_of_their_mean_size": 12.5}, "CCSD(T) against ωB97M-V": {"on_each_member's_sign": {"agree": 3, "disagree": 0}, "on_each_pair's_order": {"agree": 3, "disagree": 0}, "mean_difference": 0.02, "mean_absolute_difference_as_percent_of_the_mean_size": 2.1, "mean_absolute_difference_in_changes_between_members_as_percent_of_their_mean_size": 8.2}}}, {"quantity": "the threshold at 0 K of dissociative ionisation, in eV", "methods_and_checks": ["A threshold is the least energy that an electron has to bring for the parts at rest, with no barrier or resonance calculated, and a negative one means that the step gives out energy. Single points in PySCF, in a triple-zeta basis with diffuse functions (quadruple zeta for CCSD(T)), on ωB97X-D3(BJ) structures, with a shared spin–orbit shift and, unless the value is vertical, zero-point energy. A member may never have been made. Each ion has the lowest form that any start reached. Other isomers weren't searched for, and may lie lower. The check that follows covers only the members that are marked as within it. On 16 measured thresholds of dissociative ionisation (of halomethanes, three hydrides and three carbonyls), ωB97M-V is off by a mean of 0.25 eV (2.1%), which passes the limit of 3% that was set beforehand, as do its trends."], "members": [{"member": "e⁻ + Si(nPr)(OMe) → Si(nPr)⁺ + OCH3 + 2 e⁻", "ωB97M-V": 11.14, "PBE0-D3(BJ)": 11.08, "r²SCAN-D4": 11.14, "B2GP-PLYP-D3(BJ)": 11.33, "CCSD(T)": 11.44}, {"member": "e⁻ + Si(nPr)(OMe)2 → Si(nPr)(OMe)⁺ + OCH3 + 2 e⁻", "ωB97M-V": 10.83, "PBE0-D3(BJ)": 10.77, "r²SCAN-D4": 10.79, "B2GP-PLYP-D3(BJ)": 10.95, "CCSD(T)": 11.11}, {"member": "e⁻ + Si(nPr)(OMe)3 → Si(nPr)(OMe)2⁺ + OCH3 + 2 e⁻", "ωB97M-V": 10.89, "PBE0-D3(BJ)": 10.75, "r²SCAN-D4": 10.76, "B2GP-PLYP-D3(BJ)": 10.93, "CCSD(T)": 11.09}], "agreement": {"margin": 0.05, "all methods": {"on_each_member's_sign": {"agree": 3, "disagree": 0}, "on_each_pair's_order": {"agree": 2, "disagree": 0, "too_close_to_tell": 1}}, "PBE0-D3(BJ) against ωB97M-V": {"on_each_member's_sign": {"agree": 3, "disagree": 0}, "on_each_pair's_order": {"agree": 2, "disagree": 0, "too_close_to_tell": 1}, "mean_difference": -0.0867, "mean_absolute_difference_as_percent_of_the_mean_size": 0.8, "mean_absolute_difference_in_changes_between_members_as_percent_of_their_mean_size": 25.8}, "r²SCAN-D4 against ωB97M-V": {"on_each_member's_sign": {"agree": 3, "disagree": 0}, "on_each_pair's_order": {"agree": 2, "disagree": 0, "too_close_to_tell": 1}, "mean_difference": -0.0567, "mean_absolute_difference_as_percent_of_the_mean_size": 0.5, "mean_absolute_difference_in_changes_between_members_as_percent_of_their_mean_size": 41.9}, "B2GP-PLYP-D3(BJ) against ωB97M-V": {"on_each_member's_sign": {"agree": 3, "disagree": 0}, "on_each_pair's_order": {"agree": 2, "disagree": 0, "too_close_to_tell": 1}, "mean_difference": 0.117, "mean_absolute_difference_as_percent_of_the_mean_size": 1.1, "mean_absolute_difference_in_changes_between_members_as_percent_of_their_mean_size": 48.4}, "CCSD(T) against ωB97M-V": {"on_each_member's_sign": {"agree": 3, "disagree": 0}, "on_each_pair's_order": {"agree": 2, "disagree": 0, "too_close_to_tell": 1}, "mean_difference": 0.26, "mean_absolute_difference_as_percent_of_the_mean_size": 2.4, "mean_absolute_difference_in_changes_between_members_as_percent_of_their_mean_size": 32.3}}}, {"quantity": "the threshold at 0 K of dissociative attachment, with the electron on what remains, in eV", "methods_and_checks": ["A threshold is the least energy that an electron has to bring for the parts at rest, with no barrier or resonance calculated, and a negative one means that the step gives out energy. Single points in PySCF, in a triple-zeta basis with diffuse functions (quadruple zeta for CCSD(T)), on ωB97X-D3(BJ) structures, with a shared spin–orbit shift and, unless the value is vertical, zero-point energy. A member may never have been made. Each ion has the lowest form that any start reached. Other isomers weren't searched for, and may lie lower. Thresholds of attachment aren't checked against measurements."], "members": [{"member": "e⁻ + Si(nPr)(OMe) → Si(nPr)⁻ + OCH3", "ωB97M-V": 3.95, "PBE0-D3(BJ)": 3.47, "r²SCAN-D4": 3.36, "B2GP-PLYP-D3(BJ)": 3.86, "CCSD(T)": 3.83}, {"member": "e⁻ + Si(nPr)(OMe)2 → Si(nPr)(OMe)⁻ + OCH3", "ωB97M-V": 3.12, "PBE0-D3(BJ)": 3.03, "r²SCAN-D4": 3.05, "B2GP-PLYP-D3(BJ)": 3.29, "CCSD(T)": 3.21}, {"member": "e⁻ + Si(nPr)(OMe)3 → Si(nPr)(OMe)2⁻ + OCH3", "ωB97M-V": 3.97, "PBE0-D3(BJ)": 3.86, "r²SCAN-D4": 3.87, "B2GP-PLYP-D3(BJ)": 4.14, "CCSD(T)": 4.09}], "agreement": {"margin": 0.05, "all methods": {"on_each_member's_sign": {"agree": 3, "disagree": 0}, "on_each_pair's_order": {"agree": 2, "disagree": 0, "too_close_to_tell": 1}}, "PBE0-D3(BJ) against ωB97M-V": {"on_each_member's_sign": {"agree": 3, "disagree": 0}, "on_each_pair's_order": {"agree": 2, "disagree": 0, "too_close_to_tell": 1}, "mean_difference": -0.227, "mean_absolute_difference_as_percent_of_the_mean_size": 6.2, "mean_absolute_difference_in_changes_between_members_as_percent_of_their_mean_size": 45.9}, "r²SCAN-D4 against ωB97M-V": {"on_each_member's_sign": {"agree": 3, "disagree": 0}, "on_each_pair's_order": {"agree": 2, "disagree": 0, "too_close_to_tell": 1}, "mean_difference": -0.253, "mean_absolute_difference_as_percent_of_the_mean_size": 6.9, "mean_absolute_difference_in_changes_between_members_as_percent_of_their_mean_size": 61.2}, "B2GP-PLYP-D3(BJ) against ωB97M-V": {"on_each_member's_sign": {"agree": 3, "disagree": 0}, "on_each_pair's_order": {"agree": 2, "disagree": 0, "too_close_to_tell": 1}, "mean_difference": 0.0833, "mean_absolute_difference_as_percent_of_the_mean_size": 3.9, "mean_absolute_difference_in_changes_between_members_as_percent_of_their_mean_size": 30.6}, "CCSD(T) against ωB97M-V": {"on_each_member's_sign": {"agree": 3, "disagree": 0}, "on_each_pair's_order": {"agree": 2, "disagree": 0, "too_close_to_tell": 1}, "mean_difference": 0.03, "mean_absolute_difference_as_percent_of_the_mean_size": 3.0, "mean_absolute_difference_in_changes_between_members_as_percent_of_their_mean_size": 28.2}}}]}